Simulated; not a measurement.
{"series": "Capture at the (-1/-2) level of Hf_Al in α-Al₂O₃, alone and with a neighbouring defect", "what_changes": "the neighbour", "about": "These values are gathered from the members' own records, and the series may have further members that aren't given here. A pair of members is compared in the methods that have both. The methods disagree on it if two put it in opposite orders, each by more than any stated margin, and it's otherwise too close to tell if one is within that margin. Signs are counted likewise. A percentage is null where the mean size is within the margin. Agreement between methods doesn't show that they're right.", "quantities": [{"quantity": "the level above the valence band, in eV", "methods_and_checks": ["DFT, in supercells of 120 to 224 sites, with the screened hybrid HSE06, r²SCAN with 1/ε∞ of exact exchange (DD-r²SCAN), the middle-range hybrid HISS and plain r²SCAN. Each has its own band edges and its own curves, along the line between the two charges' minima. A small v is a vacancy. HSE06's levels passed their lab check, missing 55 measured ones, mostly in Si, Ge and GaN, by 0.13 eV on average (10% of the gap), while HISS's and r²SCAN's failed it. HSE06's differences within a host missed by 0.14 eV, nearly their own mean size, its only three in oxides were about 0.4 eV too shallow, and no gate oxide or silicon nitride was checked."], "members": [{"member": "Hf_Al", "note": "It's outside the gap in r²SCAN.", "HSE06": 7.96, "DD-r²SCAN": 9.1, "HISS": 8.74, "r²SCAN": 7.17}, {"member": "Hf_Al–v_Al", "HSE06": 1.59, "DD-r²SCAN": 2.68, "HISS": 2.13, "r²SCAN": 0.96}, {"member": "Hf_Al–N_O", "note": "Its own record has further notes.", "HSE06": 7.71, "DD-r²SCAN": 9.0, "HISS": 8.57, "r²SCAN": 6.98}, {"member": "Hf_Al–O_i", "note": "Its own record has further notes.", "HSE06": 7.72, "DD-r²SCAN": 8.74, "HISS": 8.36, "r²SCAN": 6.96}, {"member": "F_O–Hf_Al", "note": "Its own record has further notes. In F_O–Hf_Al(-1), F has left its site. In F_O–Hf_Al(-2), F has left its site.", "HSE06": 7.19, "DD-r²SCAN": 8.43, "HISS": 7.95, "r²SCAN": 6.46}, {"member": "Hf_Al–Mg_Al", "note": "Its own record has further notes.", "HSE06": 7.63, "DD-r²SCAN": 8.91, "HISS": 8.47, "r²SCAN": 6.9}, {"member": "Hf_Al–Si_Al", "note": "-1 is never the stable charge. Its own record has further notes.", "HSE06": 6.95, "DD-r²SCAN": 8.21, "HISS": 7.67, "r²SCAN": 6.31}, {"member": "Hf_Al–Zn_Al", "note": "Its own record has further notes.", "HSE06": 7.66, "DD-r²SCAN": 9.0, "HISS": 8.51, "r²SCAN": 6.84}, {"member": "Ge_Al–Hf_Al", "note": "Its own record has further notes.", "HSE06": 6.88, "DD-r²SCAN": 8.01, "HISS": 7.54, "r²SCAN": 6.18}, {"member": "Hf_Al–Zr_Al", "HSE06": 7.78, "DD-r²SCAN": 9.03, "HISS": 8.6, "r²SCAN": 7.01}, {"member": "Hf_Al–Hf_Al", "note": "Its own record has further notes.", "HSE06": 7.79, "DD-r²SCAN": 9.04, "HISS": 8.59, "r²SCAN": 7.04}], "agreement": {"margin": 0.03, "all methods": {"on_each_member's_sign": {"agree": 11, "disagree": 0}, "on_each_pair's_order": {"agree": 46, "disagree": 3, "too_close_to_tell": 6}}, "DD-r²SCAN against HSE06": {"on_each_member's_sign": {"agree": 11, "disagree": 0}, "on_each_pair's_order": {"agree": 47, "disagree": 2, "too_close_to_tell": 6}, "mean_difference": 1.21, "mean_absolute_difference_as_percent_of_the_mean_size": 17.3, "mean_absolute_difference_in_changes_between_members_as_percent_of_their_mean_size": 7.9}, "HISS against HSE06": {"on_each_member's_sign": {"agree": 11, "disagree": 0}, "on_each_pair's_order": {"agree": 48, "disagree": 2, "too_close_to_tell": 5}, "mean_difference": 0.752, "mean_absolute_difference_as_percent_of_the_mean_size": 10.8, "mean_absolute_difference_in_changes_between_members_as_percent_of_their_mean_size": 8.2}, "r²SCAN against HSE06": {"on_each_member's_sign": {"agree": 11, "disagree": 0}, "on_each_pair's_order": {"agree": 51, "disagree": 0, "too_close_to_tell": 4}, "mean_difference": -0.732, "mean_absolute_difference_as_percent_of_the_mean_size": 10.5, "mean_absolute_difference_in_changes_between_members_as_percent_of_their_mean_size": 4.7}}}, {"quantity": "the mean of the two charges' relaxation energies, in eV", "methods_and_checks": ["DFT, in supercells of 120 to 224 sites, with the screened hybrid HSE06, r²SCAN with 1/ε∞ of exact exchange (DD-r²SCAN), the middle-range hybrid HISS and plain r²SCAN. Each has its own band edges and its own curves, along the line between the two charges' minima. A small v is a vacancy. These missed their lab check: 20 in HSE06, mostly in GaN, were too large by 0.17 eV on average (53% of their mean), as an offset and not a factor, though changes within a host were good to 28%."], "members": [{"member": "Hf_Al", "note": "r²SCAN's rests on an extended curve.", "HSE06": 1.28, "DD-r²SCAN": 1.36, "HISS": 1.32, "r²SCAN": 1.33}, {"member": "Hf_Al–v_Al", "note": "HSE06's and r²SCAN's rest on an extended curve.", "HSE06": 1.37, "DD-r²SCAN": 1.65, "HISS": 1.64, "r²SCAN": 0.81}, {"member": "Hf_Al–N_O", "note": "Its own record has further notes. In HSE06 and r²SCAN the relaxation energy of Hf_Al–N_O(-2) is from a calculated point that the curves leave out, where the carrier has partly spread.", "HSE06": 2.06, "DD-r²SCAN": 2.3, "HISS": 2.33, "r²SCAN": 1.86}, {"member": "Hf_Al–O_i", "note": "Its own record has further notes. r²SCAN's rests on an extended curve.", "HSE06": 1.14, "DD-r²SCAN": 1.2, "HISS": 1.2, "r²SCAN": 1.12}, {"member": "F_O–Hf_Al", "note": "Its own record has further notes. In F_O–Hf_Al(-1), F has left its site. In F_O–Hf_Al(-2), F has left its site.", "HSE06": 1.27, "DD-r²SCAN": 1.4, "HISS": 1.39, "r²SCAN": 1.23}, {"member": "Hf_Al–Mg_Al", "note": "Its own record has further notes. HSE06's rests on an extended curve. In r²SCAN the relaxation energy of Hf_Al–Mg_Al(-2) is from a calculated point that the curves leave out, where the carrier has partly spread.", "HSE06": 2.27, "DD-r²SCAN": 2.39, "HISS": 2.4, "r²SCAN": 2.0}, {"member": "Hf_Al–Si_Al", "note": "-1 is never the stable charge. Its own record has further notes. r²SCAN's rests on an extended curve.", "HSE06": 2.26, "DD-r²SCAN": 2.54, "HISS": 2.56, "r²SCAN": 2.23}, {"member": "Hf_Al–Zn_Al", "note": "Its own record has further notes.", "HSE06": 1.52, "DD-r²SCAN": 1.98, "HISS": 1.96, "r²SCAN": 1.39}, {"member": "Ge_Al–Hf_Al", "note": "Its own record has further notes.", "HSE06": 1.9, "DD-r²SCAN": 2.08, "HISS": 2.07, "r²SCAN": 1.85}, {"member": "Hf_Al–Zr_Al", "HSE06": 1.15, "DD-r²SCAN": 1.21, "HISS": 1.22, "r²SCAN": 1.11}, {"member": "Hf_Al–Hf_Al", "note": "Its own record has further notes.", "HSE06": 1.16, "DD-r²SCAN": 1.22, "HISS": 1.22, "r²SCAN": 1.12}], "agreement": {"margin": 0.03, "all methods": {"on_each_member's_sign": {"agree": 11, "disagree": 0}, "on_each_pair's_order": {"agree": 44, "disagree": 6, "too_close_to_tell": 5}}, "DD-r²SCAN against HSE06": {"on_each_member's_sign": {"agree": 11, "disagree": 0}, "on_each_pair's_order": {"agree": 50, "disagree": 0, "too_close_to_tell": 5}, "mean_difference": 0.177, "mean_absolute_difference_as_percent_of_the_mean_size": 11.2, "mean_absolute_difference_in_changes_between_members_as_percent_of_their_mean_size": 27.4}, "HISS against HSE06": {"on_each_member's_sign": {"agree": 11, "disagree": 0}, "on_each_pair's_order": {"agree": 50, "disagree": 0, "too_close_to_tell": 5}, "mean_difference": 0.175, "mean_absolute_difference_as_percent_of_the_mean_size": 11.1, "mean_absolute_difference_in_changes_between_members_as_percent_of_their_mean_size": 28.3}, "r²SCAN against HSE06": {"on_each_member's_sign": {"agree": 11, "disagree": 0}, "on_each_pair's_order": {"agree": 44, "disagree": 5, "too_close_to_tell": 6}, "mean_difference": -0.121, "mean_absolute_difference_as_percent_of_the_mean_size": 8.2, "mean_absolute_difference_in_changes_between_members_as_percent_of_their_mean_size": 33.2}}}, {"quantity": "the classical barrier to capturing an electron, in eV, where the level is in the gap and the curves give one under 2.5", "methods_and_checks": ["DFT, in supercells of 120 to 224 sites, with the screened hybrid HSE06, r²SCAN with 1/ε∞ of exact exchange (DD-r²SCAN), the middle-range hybrid HISS and plain r²SCAN. Each has its own band edges and its own curves, along the line between the two charges' minima. A small v is a vacancy. These missed their lab check: half of 16 in HSE06 were 0.12 to 2.3 eV where the measured activation energy is under 0.09, so a high one doesn't show that the real capture is slow."], "members": [{"member": "Hf_Al", "DD-r²SCAN": 0.01, "HISS": 0.06}, {"member": "Hf_Al–v_Al", "note": "HSE06's is over 2.5."}, {"member": "Hf_Al–N_O", "note": "Its own record has further notes."}, {"member": "Hf_Al–O_i", "note": "Its own record has further notes.", "DD-r²SCAN": 0.01, "HISS": 0.0}, {"member": "F_O–Hf_Al", "note": "Its own record has further notes. In F_O–Hf_Al(-1), F has left its site. In F_O–Hf_Al(-2), F has left its site.", "HSE06": 0.03, "DD-r²SCAN": 0.01, "HISS": 0.0, "r²SCAN": 0.06}, {"member": "Hf_Al–Mg_Al", "note": "Its own record has further notes."}, {"member": "Hf_Al–Si_Al", "note": "-1 is never the stable charge. Its own record has further notes.", "HSE06": 0.23, "DD-r²SCAN": 0.05, "HISS": 0.11, "r²SCAN": 0.35}, {"member": "Hf_Al–Zn_Al", "note": "Its own record has further notes.", "HISS": 0.22, "r²SCAN": 0.23}, {"member": "Ge_Al–Hf_Al", "note": "Its own record has further notes.", "HSE06": 0.01, "HISS": 0.05, "r²SCAN": 0.05}, {"member": "Hf_Al–Zr_Al", "DD-r²SCAN": 0.0, "HISS": 0.03}, {"member": "Hf_Al–Hf_Al", "note": "Its own record has further notes.", "DD-r²SCAN": 0.02, "HISS": 0.08}]}]}